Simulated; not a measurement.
{"formula": "NbNi8", "space_group": "I4/mmm", "property": "orbital make-up of the electronic states", "method": {"name": "r²SCAN, with Löwdin's projections of the states", "program": "our DFT code", "known_error": "In our tests on 61 crystals, our DFT code and VASP agreed within 0.05 eV on a centre and 1 point on a share nine times in ten, but another choice of orbitals often changes a share by 10 to 60% of itself, and typically moves a centre by 0.1 eV, or by 0.3 for an early metal's d and 0.7 for a metal's p."}, "notes": ["Our DFT code projects the states on free atoms' orbitals, made orthogonal by Löwdin's method, and our own script averages over energy, so counts and shares are approximate.", "A shell's centre is the mean energy of the middle 80% of its filled states, over all its element's atoms, and its marks are the means around their 10% and 90% points. Its count includes its share of the bonds, so a formally empty shell has one too.", "Energies are from the Fermi level, and states are counted down to −12 eV, or −17 for Nb 4d. A shell may have gaps between its marks, so its centre is a mean and needn't be a level. Weight in a distant band can pull a mark far out, and the centre too.", "Densities of states are of both spins, and are converged to about 5%, except beside narrow peaks and in dips. Those at the Fermi level are averaged over about 0.1 eV, so beside a steep edge they take in its tail.", "The rest of the states lies in shells that aren't named, such as most elements' outer s, or in no orbital, as between the atoms. Most metals' empty p shells aren't projected on, so their neighbours' counts and shares take in part of that weight."], "caution": "The crystal's structure or ground state is in some doubt; see the notes after the results.", "structure": {"cell": {"a": 7.533, "c": 3.542}, "sites": [["Nb", "2a", 0, 0, 0], ["Ni", "8h", 0.3301, 0.3301, 0], ["Ni", "8i", 0.337, 0, 0]], "relaxed_in": "r²SCAN", "starting_structure": "a calculated one from the Alexandria database"}, "values": {"filled_shells": {"Nb 4d": {"electrons_per_atom": 4.4, "centre_eV": -3.57, "lower_mark_eV": -5.3, "upper_mark_eV": -1.3}, "Ni 3d": {"electrons_per_atom": 8.8, "centre_eV": -2.14, "lower_mark_eV": -4.0, "upper_mark_eV": -0.7}}, "states_at_the_fermi_level_per_eV_per_atom": 1.09, "mean_states_per_eV_per_atom_in_ranges_from_the_fermi_level": {"−1.5 to 0 eV": 1.87, "−0.3 to 0 eV": 0.94, "0 to 0.3 eV": 0.9, "0 to 1.5 eV": 0.7}, "shares_at_the_fermi_level_percent": {"Ni 3d": 91, "Nb 4d": 3, "the rest": 6}, "states_at_the_fermi_level_per_eV_per_atom_of_its_element": {"Nb 4d": 0.3, "Ni 3d": 1.11}}, "ground_state": {"method": "r²SCAN", "program": "our DFT code", "energy_above_hull_meV_per_atom": 29, "magnetic_order": "ferromagnetic"}, "notes_on_the_results": {"notes": ["Within 1.5 eV of the Fermi level the density of states, per eV and atom and averaged over about 0.1 eV, is highest (2.48) at −0.95 eV. Within 1.5 eV of the Fermi level it is lowest (0.48) at +0.50 eV.", "The remaining notes are on the crystal's structure and ground state.", "DFT often gives a metal weak moments that the real one lacks, so this one's may not be real."]}, "run_times": {"this_property": ["Our DFT code, r²SCAN single point with density of states (9 atoms, 11×11×11 k-mesh, 20×20×20 k-mesh for the density of states, spin-polarised): 77 s on 16 vCPUs (AMD EPYC)."]}}